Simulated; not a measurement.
{"series": "F beside Al on the Ga site of amorphous InGaZnO₄ in a stack of amorphous SiO₂ on amorphous InGaZnO₄ (model 2), by its depth at interface 1, amorphous InGaZnO₄ under amorphous SiO₂", "what_changes": "its depth, and with it the local bonds and strain, which differ from site to site", "about": "These values are gathered from the members' own records, and the series may have further members that aren't given here. A pair of members is compared in the methods that have both. The methods disagree on it if two put it in opposite orders, each by more than any stated margin, and it's otherwise too close to tell if one is within that margin. Signs are counted likewise. A percentage is null where the mean size is within the margin. Agreement between methods doesn't show that they're right.", "quantities": [{"quantity": "the binding energy against the free atoms or radicals, in eV, with the Fermi level at mid-gap in amorphous InGaZnO₄", "methods_and_checks": ["Plane-wave PAW DFT, with waves that fade out about a cutoff of 510 eV and end at 561, the one k-point (¼, ¼, ¼) and 0.01 eV of Gaussian smearing. The meta-GGA r²SCAN and the screened hybrid HSE06 each relaxed all the atoms, at a fixed lattice. The learned potential PET-MAD proposed the forms. Each defect is in its lowest held charge, and a group such as OH is whole unless a note says otherwise. A layer's band edges are calculated apart, in the same functional on a k-mesh, and lined up by the potential at its inner atoms. They are the bulk material's, and lack a thin layer's confinement, though a monolayer's are those of the lone sheet. A crystal's have r²SCAN's shift from spin–orbit coupling, which nothing else has, and a glass's lie in the tails of its bands. Against 10 measured activation energies of H₂'s reaction with dangling bonds and of the H's loss, with zero-point terms, HSE06 was 0.35 eV off on average (16% of their size). That missed our marks, but beat predicting no change between like cases. The others' mean misses were: HISS 0.36 eV (17%), r²SCAN 0.39 eV (18%). At the Si and Ge of a channel, its barriers counted from H₂ in the gas were on average 0.33 eV too low (21%), and its energies to free an H atom 0.48 eV too high (18%). Some of the measured barriers count from H₂ dissolved in the oxide, which could move that first error by 0.1 eV (6%) either way. Those are all in Si, SiGe, SiC or SiO₂, and no other material's, passivant's or step's energy was checked. r²SCAN's anharmonic X–H stretches were on average 2.6% from 12 measured ones, some of them on free surfaces. That failed our check, as it did no better between like cases than predicting no change. Against 10 measured levels of dangling bonds at Si and SiC under SiO₂, HSE06 was 0.58 eV off on average (28% of the gap). That failed our check, as it did no better between like cases than predicting no change. On Si its +1/0 levels were on average 0.31 eV too low (28%), and its 0/−1 levels 0.13 eV too high (12%). On SiC those of a C adatom over a second-layer C, which may not be the measured centre, were 2.01 eV too high (62%). Against 46 measured levels of main-group defects in bulk crystals, placed in the middle of such stacks' channels, HSE06 gave a value for 43, and was 0.13 eV off on average (7% of the gap). That missed our marks, but beat predicting no change between like cases. Against 24 measured levels of transition metals placed likewise, HSE06 was 0.18 eV off on average (13% of the gap). That passed our check. Against 9 measured levels in insulators, which are less surely assigned, HSE06 gave a value for 7, and was 0.54 eV off on average (8% of the insulator's calculated gap), mostly too low. That missed our marks, but beat predicting no change between like cases. Against 36 measured valence offsets at insulators, HSE06 was 0.73 eV off on average (36% of their size), mostly too low. That missed our marks, but beat predicting no change between like cases. HSE06's isotropic hyperfine couplings were a median of 22% from 9 measured ones. That missed our marks, but beat predicting no change between like cases. For amorphous SiO₂ on amorphous InGaZnO₄ (model 2), the HSE06 barrier for holes from amorphous InGaZnO₄ into amorphous SiO₂, as a mean over its interfaces, is 0.48 eV (30%) under one laboratory's measurement."], "members": [{"member": "at a depth of 2.3 Å (Ga6, which was bonded to four O)", "note": "At mid-gap HSE06 has the charge 0 when bare, and −1 with the passivant. In HSE06's charge 0 and −1 the passivant isn't bonded to Al246, as it is in the rest. A level between the two sorts moves the passivant, which may have a barrier. With the passivant: In HSE06 these atoms have left their sites in the clean stack, by up to 2.6 Å: in charge +2 and +1, O120 and O134. The energies and levels of such a charge include that rearrangement. With the passivant: In charge +1 the atoms ended in different forms in HSE06 and r²SCAN, so part of their difference is one of structure. With the passivant: In HSE06's charge +2 the stack has rebonded well beyond the defect, and an atom over 5 Å away has moved by over 1 Å. Its energy and levels include that rearrangement. With the passivant: In HSE06's charge +2 and +1 the stack's own anions have bonded to each other (O120–O126), which takes two holes. A level that makes such a bond may be the stack's own, and the search reaches it beside only some defects.", "HSE06": 2.55, "HISS": 2.57, "r²SCAN": 3.24}, {"member": "at a depth of 4.1 Å (Ga19, which was bonded to four O)", "note": "At mid-gap HSE06 has the charge 0 when bare, and −1 with the passivant. With the passivant: In HSE06 these atoms have left their sites in the clean stack, by up to 2.9 Å: in charge +1, O127; in charge −1, O106. The energies and levels of such a charge include that rearrangement. With the passivant: In charge 0 the atoms ended in different forms in HSE06 and r²SCAN, so part of their difference is one of structure. With the passivant: In HSE06's charge +1 the stack's own anions have bonded to each other (O127–O230), which takes two holes. A level that makes such a bond may be the stack's own, and the search reaches it beside only some defects.", "HSE06": 2.18, "HISS": 2.1, "r²SCAN": 2.86}, {"member": "at a depth of 6.4 Å (Ga1, which was bonded to four O)", "note": "At mid-gap HSE06 has the charge 0 when bare, and +2 with the passivant. In HSE06's charge 0 and −1 the passivant isn't bonded to Al246, as it is in the rest. A level between the two sorts moves the passivant, which may have a barrier. With the passivant: In HSE06 these atoms have left their sites in the clean stack, by up to 3.4 Å: in charge +3, +2 and +1, O88. The energies and levels of such a charge include that rearrangement. With the passivant: In HSE06's charge +3 the stack has rebonded well beyond the defect, and an atom over 5 Å away has moved by over 1 Å. Its energy and levels include that rearrangement. With the passivant: In HSE06's charge +3 and +2 the stack's own anions have bonded to each other (O69–O88 and O88–O188), which takes two holes. A level that makes such a bond may be the stack's own, and the search reaches it beside only some defects. With the passivant: In HSE06 the far atoms' potential fits the model of charge +3 poorly, so its correction is less sure.", "HSE06": 2.24, "HISS": 2.41, "r²SCAN": 2.8}], "agreement": {"margin": 0.05, "all methods": {"on_each_member's_sign": {"agree": 3, "disagree": 0}, "on_each_pair's_order": {"agree": 2, "disagree": 1}}, "HISS against HSE06": {"on_each_member's_sign": {"agree": 3, "disagree": 0}, "on_each_pair's_order": {"agree": 3, "disagree": 0}, "mean_difference": 0.0367, "mean_absolute_difference_as_percent_of_the_mean_size": 3.9, "mean_absolute_difference_in_changes_between_members_as_percent_of_their_mean_size": 67.6}, "r²SCAN against HSE06": {"on_each_member's_sign": {"agree": 3, "disagree": 0}, "on_each_pair's_order": {"agree": 2, "disagree": 1}, "mean_difference": 0.643, "mean_absolute_difference_as_percent_of_the_mean_size": 27.7, "mean_absolute_difference_in_changes_between_members_as_percent_of_their_mean_size": 35.1}}}, {"quantity": "the energy that passivation takes up, in eV, with atoms exchanged with their elements and the Fermi level at mid-gap in amorphous InGaZnO₄", "methods_and_checks": ["Plane-wave PAW DFT, with waves that fade out about a cutoff of 510 eV and end at 561, the one k-point (¼, ¼, ¼) and 0.01 eV of Gaussian smearing. The meta-GGA r²SCAN and the screened hybrid HSE06 each relaxed all the atoms, at a fixed lattice. The learned potential PET-MAD proposed the forms. Each defect is in its lowest held charge, and a group such as OH is whole unless a note says otherwise. A layer's band edges are calculated apart, in the same functional on a k-mesh, and lined up by the potential at its inner atoms. They are the bulk material's, and lack a thin layer's confinement, though a monolayer's are those of the lone sheet. A crystal's have r²SCAN's shift from spin–orbit coupling, which nothing else has, and a glass's lie in the tails of its bands. Against 10 measured activation energies of H₂'s reaction with dangling bonds and of the H's loss, with zero-point terms, HSE06 was 0.35 eV off on average (16% of their size). That missed our marks, but beat predicting no change between like cases. The others' mean misses were: HISS 0.36 eV (17%), r²SCAN 0.39 eV (18%). At the Si and Ge of a channel, its barriers counted from H₂ in the gas were on average 0.33 eV too low (21%), and its energies to free an H atom 0.48 eV too high (18%). Some of the measured barriers count from H₂ dissolved in the oxide, which could move that first error by 0.1 eV (6%) either way. Those are all in Si, SiGe, SiC or SiO₂, and no other material's, passivant's or step's energy was checked. r²SCAN's anharmonic X–H stretches were on average 2.6% from 12 measured ones, some of them on free surfaces. That failed our check, as it did no better between like cases than predicting no change. Against 10 measured levels of dangling bonds at Si and SiC under SiO₂, HSE06 was 0.58 eV off on average (28% of the gap). That failed our check, as it did no better between like cases than predicting no change. On Si its +1/0 levels were on average 0.31 eV too low (28%), and its 0/−1 levels 0.13 eV too high (12%). On SiC those of a C adatom over a second-layer C, which may not be the measured centre, were 2.01 eV too high (62%). Against 46 measured levels of main-group defects in bulk crystals, placed in the middle of such stacks' channels, HSE06 gave a value for 43, and was 0.13 eV off on average (7% of the gap). That missed our marks, but beat predicting no change between like cases. Against 24 measured levels of transition metals placed likewise, HSE06 was 0.18 eV off on average (13% of the gap). That passed our check. Against 9 measured levels in insulators, which are less surely assigned, HSE06 gave a value for 7, and was 0.54 eV off on average (8% of the insulator's calculated gap), mostly too low. That missed our marks, but beat predicting no change between like cases. Against 36 measured valence offsets at insulators, HSE06 was 0.73 eV off on average (36% of their size), mostly too low. That missed our marks, but beat predicting no change between like cases. HSE06's isotropic hyperfine couplings were a median of 22% from 9 measured ones. That missed our marks, but beat predicting no change between like cases. For amorphous SiO₂ on amorphous InGaZnO₄ (model 2), the HSE06 barrier for holes from amorphous InGaZnO₄ into amorphous SiO₂, as a mean over its interfaces, is 0.48 eV (30%) under one laboratory's measurement."], "members": [{"member": "at a depth of 2.3 Å (Ga6, which was bonded to four O)", "note": "At mid-gap HSE06 has the charge 0 when bare, and −1 with the passivant. In HSE06's charge 0 and −1 the passivant isn't bonded to Al246, as it is in the rest. A level between the two sorts moves the passivant, which may have a barrier. With the passivant: In HSE06 these atoms have left their sites in the clean stack, by up to 2.6 Å: in charge +2 and +1, O120 and O134. The energies and levels of such a charge include that rearrangement. With the passivant: In charge +1 the atoms ended in different forms in HSE06 and r²SCAN, so part of their difference is one of structure. With the passivant: In HSE06's charge +2 the stack has rebonded well beyond the defect, and an atom over 5 Å away has moved by over 1 Å. Its energy and levels include that rearrangement. With the passivant: In HSE06's charge +2 and +1 the stack's own anions have bonded to each other (O120–O126), which takes two holes. A level that makes such a bond may be the stack's own, and the search reaches it beside only some defects.", "HSE06": -1.77, "HISS": -1.92, "r²SCAN": -2.39}, {"member": "at a depth of 4.1 Å (Ga19, which was bonded to four O)", "note": "At mid-gap HSE06 has the charge 0 when bare, and −1 with the passivant. With the passivant: In HSE06 these atoms have left their sites in the clean stack, by up to 2.9 Å: in charge +1, O127; in charge −1, O106. The energies and levels of such a charge include that rearrangement. With the passivant: In charge 0 the atoms ended in different forms in HSE06 and r²SCAN, so part of their difference is one of structure. With the passivant: In HSE06's charge +1 the stack's own anions have bonded to each other (O127–O230), which takes two holes. A level that makes such a bond may be the stack's own, and the search reaches it beside only some defects.", "HSE06": -1.4, "HISS": -1.45, "r²SCAN": -2.01}, {"member": "at a depth of 6.4 Å (Ga1, which was bonded to four O)", "note": "At mid-gap HSE06 has the charge 0 when bare, and +2 with the passivant. In HSE06's charge 0 and −1 the passivant isn't bonded to Al246, as it is in the rest. A level between the two sorts moves the passivant, which may have a barrier. With the passivant: In HSE06 these atoms have left their sites in the clean stack, by up to 3.4 Å: in charge +3, +2 and +1, O88. The energies and levels of such a charge include that rearrangement. With the passivant: In HSE06's charge +3 the stack has rebonded well beyond the defect, and an atom over 5 Å away has moved by over 1 Å. Its energy and levels include that rearrangement. With the passivant: In HSE06's charge +3 and +2 the stack's own anions have bonded to each other (O69–O88 and O88–O188), which takes two holes. A level that makes such a bond may be the stack's own, and the search reaches it beside only some defects. With the passivant: In HSE06 the far atoms' potential fits the model of charge +3 poorly, so its correction is less sure.", "HSE06": -1.46, "HISS": -1.76, "r²SCAN": -1.94}], "agreement": {"margin": 0.05, "all methods": {"on_each_member's_sign": {"agree": 3, "disagree": 0}, "on_each_pair's_order": {"agree": 2, "disagree": 1}}, "HISS against HSE06": {"on_each_member's_sign": {"agree": 3, "disagree": 0}, "on_each_pair's_order": {"agree": 3, "disagree": 0}, "mean_difference": -0.167, "mean_absolute_difference_as_percent_of_the_mean_size": 10.8, "mean_absolute_difference_in_changes_between_members_as_percent_of_their_mean_size": 67.6}, "r²SCAN against HSE06": {"on_each_member's_sign": {"agree": 3, "disagree": 0}, "on_each_pair's_order": {"agree": 2, "disagree": 1}, "mean_difference": -0.57, "mean_absolute_difference_as_percent_of_the_mean_size": 36.9, "mean_absolute_difference_in_changes_between_members_as_percent_of_their_mean_size": 37.8}}}, {"quantity": "the level +2/+1 with the passivant, in eV over the valence edge of amorphous InGaZnO₄", "methods_and_checks": ["Plane-wave PAW DFT, with waves that fade out about a cutoff of 510 eV and end at 561, the one k-point (¼, ¼, ¼) and 0.01 eV of Gaussian smearing. The meta-GGA r²SCAN and the screened hybrid HSE06 each relaxed all the atoms, at a fixed lattice. The learned potential PET-MAD proposed the forms. Each defect is in its lowest held charge, and a group such as OH is whole unless a note says otherwise. A layer's band edges are calculated apart, in the same functional on a k-mesh, and lined up by the potential at its inner atoms. They are the bulk material's, and lack a thin layer's confinement, though a monolayer's are those of the lone sheet. A crystal's have r²SCAN's shift from spin–orbit coupling, which nothing else has, and a glass's lie in the tails of its bands. Against 10 measured activation energies of H₂'s reaction with dangling bonds and of the H's loss, with zero-point terms, HSE06 was 0.35 eV off on average (16% of their size). That missed our marks, but beat predicting no change between like cases. The others' mean misses were: HISS 0.36 eV (17%), r²SCAN 0.39 eV (18%). At the Si and Ge of a channel, its barriers counted from H₂ in the gas were on average 0.33 eV too low (21%), and its energies to free an H atom 0.48 eV too high (18%). Some of the measured barriers count from H₂ dissolved in the oxide, which could move that first error by 0.1 eV (6%) either way. Those are all in Si, SiGe, SiC or SiO₂, and no other material's, passivant's or step's energy was checked. r²SCAN's anharmonic X–H stretches were on average 2.6% from 12 measured ones, some of them on free surfaces. That failed our check, as it did no better between like cases than predicting no change. Against 10 measured levels of dangling bonds at Si and SiC under SiO₂, HSE06 was 0.58 eV off on average (28% of the gap). That failed our check, as it did no better between like cases than predicting no change. On Si its +1/0 levels were on average 0.31 eV too low (28%), and its 0/−1 levels 0.13 eV too high (12%). On SiC those of a C adatom over a second-layer C, which may not be the measured centre, were 2.01 eV too high (62%). Against 46 measured levels of main-group defects in bulk crystals, placed in the middle of such stacks' channels, HSE06 gave a value for 43, and was 0.13 eV off on average (7% of the gap). That missed our marks, but beat predicting no change between like cases. Against 24 measured levels of transition metals placed likewise, HSE06 was 0.18 eV off on average (13% of the gap). That passed our check. Against 9 measured levels in insulators, which are less surely assigned, HSE06 gave a value for 7, and was 0.54 eV off on average (8% of the insulator's calculated gap), mostly too low. That missed our marks, but beat predicting no change between like cases. Against 36 measured valence offsets at insulators, HSE06 was 0.73 eV off on average (36% of their size), mostly too low. That missed our marks, but beat predicting no change between like cases. HSE06's isotropic hyperfine couplings were a median of 22% from 9 measured ones. That missed our marks, but beat predicting no change between like cases. For amorphous SiO₂ on amorphous InGaZnO₄ (model 2), the HSE06 barrier for holes from amorphous InGaZnO₄ into amorphous SiO₂, as a mean over its interfaces, is 0.48 eV (30%) under one laboratory's measurement."], "members": [{"member": "at a depth of 2.3 Å (Ga6, which was bonded to four O)", "note": "In HSE06's charge 0 and −1 the passivant isn't bonded to Al246, as it is in the rest. A level between the two sorts moves the passivant, which may have a barrier. With the passivant: In HSE06 these atoms have left their sites in the clean stack, by up to 2.6 Å: in charge +2 and +1, O120 and O134. The energies and levels of such a charge include that rearrangement. With the passivant: In charge +1 the atoms ended in different forms in HSE06 and r²SCAN, so part of their difference is one of structure. With the passivant: In HSE06's charge +2 the stack has rebonded well beyond the defect, and an atom over 5 Å away has moved by over 1 Å. Its energy and levels include that rearrangement. With the passivant: In HSE06's charge +2 and +1 the stack's own anions have bonded to each other (O120–O126), which takes two holes. A level that makes such a bond may be the stack's own, and the search reaches it beside only some defects."}, {"member": "at a depth of 6.4 Å (Ga1, which was bonded to four O)", "note": "In HSE06 these two charges are never the lowest together. In HSE06's charge 0 and −1 the passivant isn't bonded to Al246, as it is in the rest. A level between the two sorts moves the passivant, which may have a barrier. With the passivant: In HSE06 these atoms have left their sites in the clean stack, by up to 3.4 Å: in charge +3, +2 and +1, O88. The energies and levels of such a charge include that rearrangement. With the passivant: In HSE06's charge +3 the stack has rebonded well beyond the defect, and an atom over 5 Å away has moved by over 1 Å. Its energy and levels include that rearrangement. With the passivant: In HSE06's charge +3 and +2 the stack's own anions have bonded to each other (O69–O88 and O88–O188), which takes two holes. A level that makes such a bond may be the stack's own, and the search reaches it beside only some defects. With the passivant: In HSE06 the far atoms' potential fits the model of charge +3 poorly, so its correction is less sure.", "HSE06": 1.37, "HISS": 1.85, "TASK": 0.37}]}, {"quantity": "the level +1/0 with the passivant, in eV over the valence edge of amorphous InGaZnO₄", "methods_and_checks": ["Plane-wave PAW DFT, with waves that fade out about a cutoff of 510 eV and end at 561, the one k-point (¼, ¼, ¼) and 0.01 eV of Gaussian smearing. The meta-GGA r²SCAN and the screened hybrid HSE06 each relaxed all the atoms, at a fixed lattice. The learned potential PET-MAD proposed the forms. Each defect is in its lowest held charge, and a group such as OH is whole unless a note says otherwise. A layer's band edges are calculated apart, in the same functional on a k-mesh, and lined up by the potential at its inner atoms. They are the bulk material's, and lack a thin layer's confinement, though a monolayer's are those of the lone sheet. A crystal's have r²SCAN's shift from spin–orbit coupling, which nothing else has, and a glass's lie in the tails of its bands. Against 10 measured activation energies of H₂'s reaction with dangling bonds and of the H's loss, with zero-point terms, HSE06 was 0.35 eV off on average (16% of their size). That missed our marks, but beat predicting no change between like cases. The others' mean misses were: HISS 0.36 eV (17%), r²SCAN 0.39 eV (18%). At the Si and Ge of a channel, its barriers counted from H₂ in the gas were on average 0.33 eV too low (21%), and its energies to free an H atom 0.48 eV too high (18%). Some of the measured barriers count from H₂ dissolved in the oxide, which could move that first error by 0.1 eV (6%) either way. Those are all in Si, SiGe, SiC or SiO₂, and no other material's, passivant's or step's energy was checked. r²SCAN's anharmonic X–H stretches were on average 2.6% from 12 measured ones, some of them on free surfaces. That failed our check, as it did no better between like cases than predicting no change. Against 10 measured levels of dangling bonds at Si and SiC under SiO₂, HSE06 was 0.58 eV off on average (28% of the gap). That failed our check, as it did no better between like cases than predicting no change. On Si its +1/0 levels were on average 0.31 eV too low (28%), and its 0/−1 levels 0.13 eV too high (12%). On SiC those of a C adatom over a second-layer C, which may not be the measured centre, were 2.01 eV too high (62%). Against 46 measured levels of main-group defects in bulk crystals, placed in the middle of such stacks' channels, HSE06 gave a value for 43, and was 0.13 eV off on average (7% of the gap). That missed our marks, but beat predicting no change between like cases. Against 24 measured levels of transition metals placed likewise, HSE06 was 0.18 eV off on average (13% of the gap). That passed our check. Against 9 measured levels in insulators, which are less surely assigned, HSE06 gave a value for 7, and was 0.54 eV off on average (8% of the insulator's calculated gap), mostly too low. That missed our marks, but beat predicting no change between like cases. Against 36 measured valence offsets at insulators, HSE06 was 0.73 eV off on average (36% of their size), mostly too low. That missed our marks, but beat predicting no change between like cases. HSE06's isotropic hyperfine couplings were a median of 22% from 9 measured ones. That missed our marks, but beat predicting no change between like cases. For amorphous SiO₂ on amorphous InGaZnO₄ (model 2), the HSE06 barrier for holes from amorphous InGaZnO₄ into amorphous SiO₂, as a mean over its interfaces, is 0.48 eV (30%) under one laboratory's measurement."], "members": [{"member": "at a depth of 2.3 Å (Ga6, which was bonded to four O)", "note": "In HSE06 these two charges are never the lowest together. In HSE06's charge 0 and −1 the passivant isn't bonded to Al246, as it is in the rest. A level between the two sorts moves the passivant, which may have a barrier. With the passivant: In HSE06 these atoms have left their sites in the clean stack, by up to 2.6 Å: in charge +2 and +1, O120 and O134. The energies and levels of such a charge include that rearrangement. With the passivant: In charge +1 the atoms ended in different forms in HSE06 and r²SCAN, so part of their difference is one of structure. With the passivant: In HSE06's charge +2 the stack has rebonded well beyond the defect, and an atom over 5 Å away has moved by over 1 Å. Its energy and levels include that rearrangement. With the passivant: In HSE06's charge +2 and +1 the stack's own anions have bonded to each other (O120–O126), which takes two holes. A level that makes such a bond may be the stack's own, and the search reaches it beside only some defects.", "HSE06": 2.01, "HISS": 2.45, "TASK": 0.85}, {"member": "at a depth of 4.1 Å (Ga19, which was bonded to four O)", "note": "In HSE06 these two charges are never the lowest together. With the passivant: In HSE06 these atoms have left their sites in the clean stack, by up to 2.9 Å: in charge +1, O127; in charge −1, O106. The energies and levels of such a charge include that rearrangement. With the passivant: In charge 0 the atoms ended in different forms in HSE06 and r²SCAN, so part of their difference is one of structure. With the passivant: In HSE06's charge +1 the stack's own anions have bonded to each other (O127–O230), which takes two holes. A level that makes such a bond may be the stack's own, and the search reaches it beside only some defects.", "HSE06": 1.75, "HISS": 2.47, "TASK": 0.33, "r²SCAN": 0.29}, {"member": "at a depth of 6.4 Å (Ga1, which was bonded to four O)", "note": "In HSE06 these two charges are never the lowest together. In HSE06's charge 0 and −1 the passivant isn't bonded to Al246, as it is in the rest. A level between the two sorts moves the passivant, which may have a barrier. With the passivant: In HSE06 these atoms have left their sites in the clean stack, by up to 3.4 Å: in charge +3, +2 and +1, O88. The energies and levels of such a charge include that rearrangement. With the passivant: In HSE06's charge +3 the stack has rebonded well beyond the defect, and an atom over 5 Å away has moved by over 1 Å. Its energy and levels include that rearrangement. With the passivant: In HSE06's charge +3 and +2 the stack's own anions have bonded to each other (O69–O88 and O88–O188), which takes two holes. A level that makes such a bond may be the stack's own, and the search reaches it beside only some defects. With the passivant: In HSE06 the far atoms' potential fits the model of charge +3 poorly, so its correction is less sure.", "HSE06": 1.87, "HISS": 2.48, "TASK": 0.49}], "agreement": {"margin": 0.05, "HISS against HSE06": {"on_each_member's_sign": {"agree": 3, "disagree": 0}, "on_each_pair's_order": {"agree": 0, "disagree": 0, "too_close_to_tell": 3}, "mean_difference": 0.59, "mean_absolute_difference_as_percent_of_the_mean_size": 31.4, "mean_absolute_difference_in_changes_between_members_as_percent_of_their_mean_size": 107.7}, "TASK against HSE06": {"on_each_member's_sign": {"agree": 3, "disagree": 0}, "on_each_pair's_order": {"agree": 3, "disagree": 0}, "mean_difference": -1.32, "mean_absolute_difference_as_percent_of_the_mean_size": 70.3, "mean_absolute_difference_in_changes_between_members_as_percent_of_their_mean_size": 100.0}}}, {"quantity": "the level +1/−1 with the passivant, in eV over the valence edge of amorphous InGaZnO₄", "methods_and_checks": ["Plane-wave PAW DFT, with waves that fade out about a cutoff of 510 eV and end at 561, the one k-point (¼, ¼, ¼) and 0.01 eV of Gaussian smearing. The meta-GGA r²SCAN and the screened hybrid HSE06 each relaxed all the atoms, at a fixed lattice. The learned potential PET-MAD proposed the forms. Each defect is in its lowest held charge, and a group such as OH is whole unless a note says otherwise. A layer's band edges are calculated apart, in the same functional on a k-mesh, and lined up by the potential at its inner atoms. They are the bulk material's, and lack a thin layer's confinement, though a monolayer's are those of the lone sheet. A crystal's have r²SCAN's shift from spin–orbit coupling, which nothing else has, and a glass's lie in the tails of its bands. Against 10 measured activation energies of H₂'s reaction with dangling bonds and of the H's loss, with zero-point terms, HSE06 was 0.35 eV off on average (16% of their size). That missed our marks, but beat predicting no change between like cases. The others' mean misses were: HISS 0.36 eV (17%), r²SCAN 0.39 eV (18%). At the Si and Ge of a channel, its barriers counted from H₂ in the gas were on average 0.33 eV too low (21%), and its energies to free an H atom 0.48 eV too high (18%). Some of the measured barriers count from H₂ dissolved in the oxide, which could move that first error by 0.1 eV (6%) either way. Those are all in Si, SiGe, SiC or SiO₂, and no other material's, passivant's or step's energy was checked. r²SCAN's anharmonic X–H stretches were on average 2.6% from 12 measured ones, some of them on free surfaces. That failed our check, as it did no better between like cases than predicting no change. Against 10 measured levels of dangling bonds at Si and SiC under SiO₂, HSE06 was 0.58 eV off on average (28% of the gap). That failed our check, as it did no better between like cases than predicting no change. On Si its +1/0 levels were on average 0.31 eV too low (28%), and its 0/−1 levels 0.13 eV too high (12%). On SiC those of a C adatom over a second-layer C, which may not be the measured centre, were 2.01 eV too high (62%). Against 46 measured levels of main-group defects in bulk crystals, placed in the middle of such stacks' channels, HSE06 gave a value for 43, and was 0.13 eV off on average (7% of the gap). That missed our marks, but beat predicting no change between like cases. Against 24 measured levels of transition metals placed likewise, HSE06 was 0.18 eV off on average (13% of the gap). That passed our check. Against 9 measured levels in insulators, which are less surely assigned, HSE06 gave a value for 7, and was 0.54 eV off on average (8% of the insulator's calculated gap), mostly too low. That missed our marks, but beat predicting no change between like cases. Against 36 measured valence offsets at insulators, HSE06 was 0.73 eV off on average (36% of their size), mostly too low. That missed our marks, but beat predicting no change between like cases. HSE06's isotropic hyperfine couplings were a median of 22% from 9 measured ones. That missed our marks, but beat predicting no change between like cases. For amorphous SiO₂ on amorphous InGaZnO₄ (model 2), the HSE06 barrier for holes from amorphous InGaZnO₄ into amorphous SiO₂, as a mean over its interfaces, is 0.48 eV (30%) under one laboratory's measurement."], "members": [{"member": "at a depth of 2.3 Å (Ga6, which was bonded to four O)", "note": "In HSE06's charge 0 and −1 the passivant isn't bonded to Al246, as it is in the rest. A level between the two sorts moves the passivant, which may have a barrier. With the passivant: In HSE06 these atoms have left their sites in the clean stack, by up to 2.6 Å: in charge +2 and +1, O120 and O134. The energies and levels of such a charge include that rearrangement. With the passivant: In charge +1 the atoms ended in different forms in HSE06 and r²SCAN, so part of their difference is one of structure. With the passivant: In HSE06's charge +2 the stack has rebonded well beyond the defect, and an atom over 5 Å away has moved by over 1 Å. Its energy and levels include that rearrangement. With the passivant: In HSE06's charge +2 and +1 the stack's own anions have bonded to each other (O120–O126), which takes two holes. A level that makes such a bond may be the stack's own, and the search reaches it beside only some defects.", "HSE06": 1.14, "HISS": 1.62, "TASK": 0.08, "r²SCAN": 0.08}, {"member": "at a depth of 4.1 Å (Ga19, which was bonded to four O)", "note": "With the passivant: In HSE06 these atoms have left their sites in the clean stack, by up to 2.9 Å: in charge +1, O127; in charge −1, O106. The energies and levels of such a charge include that rearrangement. With the passivant: In charge 0 the atoms ended in different forms in HSE06 and r²SCAN, so part of their difference is one of structure. With the passivant: In HSE06's charge +1 the stack's own anions have bonded to each other (O127–O230), which takes two holes. A level that makes such a bond may be the stack's own, and the search reaches it beside only some defects.", "HSE06": 1.18, "HISS": 1.7, "TASK": -0.09, "r²SCAN": 0.2}, {"member": "at a depth of 6.4 Å (Ga1, which was bonded to four O)", "note": "In HSE06's charge 0 and −1 the passivant isn't bonded to Al246, as it is in the rest. A level between the two sorts moves the passivant, which may have a barrier. With the passivant: In HSE06 these atoms have left their sites in the clean stack, by up to 3.4 Å: in charge +3, +2 and +1, O88. The energies and levels of such a charge include that rearrangement. With the passivant: In HSE06's charge +3 the stack has rebonded well beyond the defect, and an atom over 5 Å away has moved by over 1 Å. Its energy and levels include that rearrangement. With the passivant: In HSE06's charge +3 and +2 the stack's own anions have bonded to each other (O69–O88 and O88–O188), which takes two holes. A level that makes such a bond may be the stack's own, and the search reaches it beside only some defects. With the passivant: In HSE06 the far atoms' potential fits the model of charge +3 poorly, so its correction is less sure.", "HSE06": 1.35, "HISS": 1.87, "TASK": 0.25, "r²SCAN": 0.35}], "agreement": {"margin": 0.05, "HISS against HSE06": {"on_each_member's_sign": {"agree": 3, "disagree": 0}, "on_each_pair's_order": {"agree": 2, "disagree": 0, "too_close_to_tell": 1}, "mean_difference": 0.507, "mean_absolute_difference_as_percent_of_the_mean_size": 41.4, "mean_absolute_difference_in_changes_between_members_as_percent_of_their_mean_size": 19.0}, "TASK against HSE06": {"on_each_member's_sign": {"agree": 2, "disagree": 1}, "on_each_pair's_order": {"agree": 2, "disagree": 0, "too_close_to_tell": 1}, "mean_difference": -1.14, "mean_absolute_difference_as_percent_of_the_mean_size": 93.5, "mean_absolute_difference_in_changes_between_members_as_percent_of_their_mean_size": 100.0}, "r²SCAN against HSE06": {"on_each_member's_sign": {"agree": 3, "disagree": 0}, "on_each_pair's_order": {"agree": 2, "disagree": 0, "too_close_to_tell": 1}, "mean_difference": -1.01, "mean_absolute_difference_as_percent_of_the_mean_size": 82.8, "mean_absolute_difference_in_changes_between_members_as_percent_of_their_mean_size": 38.1}}}, {"quantity": "the level 0/−1 with the passivant, in eV over the valence edge of amorphous InGaZnO₄", "methods_and_checks": ["Plane-wave PAW DFT, with waves that fade out about a cutoff of 510 eV and end at 561, the one k-point (¼, ¼, ¼) and 0.01 eV of Gaussian smearing. The meta-GGA r²SCAN and the screened hybrid HSE06 each relaxed all the atoms, at a fixed lattice. The learned potential PET-MAD proposed the forms. Each defect is in its lowest held charge, and a group such as OH is whole unless a note says otherwise. A layer's band edges are calculated apart, in the same functional on a k-mesh, and lined up by the potential at its inner atoms. They are the bulk material's, and lack a thin layer's confinement, though a monolayer's are those of the lone sheet. A crystal's have r²SCAN's shift from spin–orbit coupling, which nothing else has, and a glass's lie in the tails of its bands. Against 10 measured activation energies of H₂'s reaction with dangling bonds and of the H's loss, with zero-point terms, HSE06 was 0.35 eV off on average (16% of their size). That missed our marks, but beat predicting no change between like cases. The others' mean misses were: HISS 0.36 eV (17%), r²SCAN 0.39 eV (18%). At the Si and Ge of a channel, its barriers counted from H₂ in the gas were on average 0.33 eV too low (21%), and its energies to free an H atom 0.48 eV too high (18%). Some of the measured barriers count from H₂ dissolved in the oxide, which could move that first error by 0.1 eV (6%) either way. Those are all in Si, SiGe, SiC or SiO₂, and no other material's, passivant's or step's energy was checked. r²SCAN's anharmonic X–H stretches were on average 2.6% from 12 measured ones, some of them on free surfaces. That failed our check, as it did no better between like cases than predicting no change. Against 10 measured levels of dangling bonds at Si and SiC under SiO₂, HSE06 was 0.58 eV off on average (28% of the gap). That failed our check, as it did no better between like cases than predicting no change. On Si its +1/0 levels were on average 0.31 eV too low (28%), and its 0/−1 levels 0.13 eV too high (12%). On SiC those of a C adatom over a second-layer C, which may not be the measured centre, were 2.01 eV too high (62%). Against 46 measured levels of main-group defects in bulk crystals, placed in the middle of such stacks' channels, HSE06 gave a value for 43, and was 0.13 eV off on average (7% of the gap). That missed our marks, but beat predicting no change between like cases. Against 24 measured levels of transition metals placed likewise, HSE06 was 0.18 eV off on average (13% of the gap). That passed our check. Against 9 measured levels in insulators, which are less surely assigned, HSE06 gave a value for 7, and was 0.54 eV off on average (8% of the insulator's calculated gap), mostly too low. That missed our marks, but beat predicting no change between like cases. Against 36 measured valence offsets at insulators, HSE06 was 0.73 eV off on average (36% of their size), mostly too low. That missed our marks, but beat predicting no change between like cases. HSE06's isotropic hyperfine couplings were a median of 22% from 9 measured ones. That missed our marks, but beat predicting no change between like cases. For amorphous SiO₂ on amorphous InGaZnO₄ (model 2), the HSE06 barrier for holes from amorphous InGaZnO₄ into amorphous SiO₂, as a mean over its interfaces, is 0.48 eV (30%) under one laboratory's measurement."], "members": [{"member": "at a depth of 2.3 Å (Ga6, which was bonded to four O)", "note": "In HSE06 these two charges are never the lowest together. In HSE06's charge 0 and −1 the passivant isn't bonded to Al246, as it is in the rest. A level between the two sorts moves the passivant, which may have a barrier. With the passivant: In HSE06 these atoms have left their sites in the clean stack, by up to 2.6 Å: in charge +2 and +1, O120 and O134. The energies and levels of such a charge include that rearrangement. With the passivant: In charge +1 the atoms ended in different forms in HSE06 and r²SCAN, so part of their difference is one of structure. With the passivant: In HSE06's charge +2 the stack has rebonded well beyond the defect, and an atom over 5 Å away has moved by over 1 Å. Its energy and levels include that rearrangement. With the passivant: In HSE06's charge +2 and +1 the stack's own anions have bonded to each other (O120–O126), which takes two holes. A level that makes such a bond may be the stack's own, and the search reaches it beside only some defects.", "HSE06": 0.28, "HISS": 0.79, "TASK": -0.68}, {"member": "at a depth of 4.1 Å (Ga19, which was bonded to four O)", "note": "In HSE06 these two charges are never the lowest together. With the passivant: In HSE06 these atoms have left their sites in the clean stack, by up to 2.9 Å: in charge +1, O127; in charge −1, O106. The energies and levels of such a charge include that rearrangement. With the passivant: In charge 0 the atoms ended in different forms in HSE06 and r²SCAN, so part of their difference is one of structure. With the passivant: In HSE06's charge +1 the stack's own anions have bonded to each other (O127–O230), which takes two holes. A level that makes such a bond may be the stack's own, and the search reaches it beside only some defects.", "HSE06": 0.62, "HISS": 0.93, "TASK": -0.51, "r²SCAN": 0.11}, {"member": "at a depth of 6.4 Å (Ga1, which was bonded to four O)", "note": "In HSE06 these two charges are never the lowest together. In HSE06's charge 0 and −1 the passivant isn't bonded to Al246, as it is in the rest. A level between the two sorts moves the passivant, which may have a barrier. With the passivant: In HSE06 these atoms have left their sites in the clean stack, by up to 3.4 Å: in charge +3, +2 and +1, O88. The energies and levels of such a charge include that rearrangement. With the passivant: In HSE06's charge +3 the stack has rebonded well beyond the defect, and an atom over 5 Å away has moved by over 1 Å. Its energy and levels include that rearrangement. With the passivant: In HSE06's charge +3 and +2 the stack's own anions have bonded to each other (O69–O88 and O88–O188), which takes two holes. A level that makes such a bond may be the stack's own, and the search reaches it beside only some defects. With the passivant: In HSE06 the far atoms' potential fits the model of charge +3 poorly, so its correction is less sure.", "HSE06": 0.84, "HISS": 1.27, "TASK": 0.01}], "agreement": {"margin": 0.05, "HISS against HSE06": {"on_each_member's_sign": {"agree": 3, "disagree": 0}, "on_each_pair's_order": {"agree": 3, "disagree": 0}, "mean_difference": 0.417, "mean_absolute_difference_as_percent_of_the_mean_size": 71.8, "mean_absolute_difference_in_changes_between_members_as_percent_of_their_mean_size": 35.7}, "TASK against HSE06": {"on_each_member's_sign": {"agree": 0, "disagree": 2, "too_close_to_tell": 1}, "on_each_pair's_order": {"agree": 3, "disagree": 0}, "mean_difference": -0.973, "mean_absolute_difference_as_percent_of_the_mean_size": 167.8, "mean_absolute_difference_in_changes_between_members_as_percent_of_their_mean_size": 53.6}}}]}